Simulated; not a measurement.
{"formula": "CsP", "space_group": "P2_12_12_1", "property": "relaxed structure and formation energy", "method": {"name": "r²SCAN+rVV10", "program": "dft"}, "notes": ["A learned potential took the relaxation's first steps, and DFT finished it. No distortion of lower symmetry was looked for, except any that an order of spins or orbitals brings, so the crystal may be unstable against one.", "The hull is built from a list of measured and predicted phases of these elements, in the same method. Most of those were relaxed by a learned potential and then loosely by DFT, which in a few left the potential's cell as it was.", "A label such as Cs1 counts that element's sites, in the structure's order.", "The formation energy is relative to bcc Cs and black P (measured enthalpies usually start from red P or else from white P, which lies higher)."], "caution": "Some of these results are doubtful; see the notes after them.", "values": {"formation_energy_eV_per_atom": -0.575, "energy_above_hull_meV_per_atom": 15, "cohesive_energy_eV_per_atom": 2.74, "band_gap_eV": 1.09, "gap_is_direct": true, "least_direct_gap_eV": 1.09, "density_g_per_cm3": 4.0, "volume_Å3_per_atom": 34.04, "magnetic_order": "none", "dimensions_of_bonding": 3, "is_polar": false, "nearest_neighbours_Å": {"P–P": 2.24, "Cs–P": 3.42}, "neighbours": {"Cs1": "8 P at 3.46 to 4.25 Å and 6 Cs at 3.72 to 4.26 Å", "Cs2": "7 P at 3.42 to 4.19 Å and 6 Cs at 3.72 to 4.26 Å [1 more P at 4.61 Å]", "P1": "2 P at 2.24 and 2.27 Å (121° apart) and 6 Cs at 3.42 to 3.65 Å", "P2": "2 P at 2.24 and 2.27 Å (115° apart) and 8 Cs (4 at 3.46 to 3.52 and 4 at 4.04 to 4.25 Å)"}, "lowest_mixture_of_other_formulas": [{"formula": "Cs5P4", "space_group": "C2/m", "share_of_atoms": 0.643, "formation_energy_eV_per_atom": -0.573, "structure_is_from": "Alexandria"}, {"formula": "Cs2P3", "space_group": "Fmmm", "share_of_atoms": 0.357, "formation_energy_eV_per_atom": -0.621, "structure_is_from": "the Materials Project"}], "energy_above_that_mixture_meV_per_atom": 15}, "structure": {"cell": {"a": 6.192, "b": 7.006, "c": 12.554}, "sites": [["Cs", "4a", 0.1132, 0.1295, 0.0878], ["Cs", "4a", 0.1568, 0.3493, 0.7198], ["P", "4a", 0.1091, 0.5979, 0.9743], ["P", "4a", 0.1545, 0.1882, 0.4104]], "relaxed_in": "r²SCAN+rVV10", "before_relaxation": {"source": "a calculated one from the Alexandria database", "space_group": "P2_12_12_1", "cell": {"a": 6.267, "b": 7.264, "c": 12.978}, "sites": [["Cs", "4a", 0.1045, 0.1192, 0.0818], ["Cs", "4a", 0.1597, 0.3708, 0.7097], ["P", "4a", 0.0994, 0.601, 0.9713], ["P", "4a", 0.1575, 0.1916, 0.414]]}}, "notes_on_the_results": {"notes": ["Another structure of this formula, one built by analogy with a form of LiP, in space group P2_1/c, is level with the crystal, and has nearly the same volume.", "No moments survive from a start with parallel spins.", "The band gap is direct, at Γ.", "At its size, the gap in r²SCAN+rVV10 is typically 20 to 40% too narrow, by our tests, and can be under half the real one."], "on_the_method": {"known_error": "On compounds with a large volume per atom in our tests, it missed measured formation enthalpies by 0.06 eV per atom and volumes by 1.7% on average. Its competing phases and elements may have used any of our builds. Put on one zero, their energies agreed within 0.13 meV per atom in nine of ten, but about one magnetic run in fifty ended in another state."}}, "run_times": {"relaxation_and_ground_state": ["The learned potential PET-MAD, first guess at the structure, which DFT may not use (16 atoms): 13 s on 4 vCPUs (AMD EPYC).", "r²SCAN+rVV10 single point (16 atoms, 18 k-points, spin-polarised): 26 s on 4 vCPUs (AMD EPYC).", "r²SCAN+rVV10 single point (16 atoms, 72 k-points): 7 s on 16 vCPUs (AMD EPYC).", "r²SCAN+rVV10 relaxation (16 atoms, 18 k-points, 7 steps): 19 s on 16 vCPUs (Intel Xeon).", "r²SCAN+rVV10 single point with band energies (16 atoms, 18 k-points, bands at 58 k-points): 12 s on 16 vCPUs (AMD EPYC).", "r²SCAN+rVV10 single point with band energies (16 atoms, 18 k-points, bands at 10 k-points): 26 s on 4 vCPUs (Intel Xeon).", "Together these used 14 vCPU-minutes."]}}